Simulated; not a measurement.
{"formula": "Pb2(HF2)F3", "space_group": "Cmcm", "property": "Bader charges", "method": {"name": "r²SCAN+rVV10, with Bader's analysis of the density", "program": "our DFT code", "known_error": "In our tests on over 100 crystals, our DFT code's and VASP's mean charges of an element differed by 0.01 e in the median, and by about 0.3 e at most, in perchlorates, where our DFT code's match a calculation with all the electrons."}, "notes": ["A Bader charge is not an oxidation state: in a salt it's usually smaller, and in an alloy it also counts how the atoms share the space.", "Our own script averages the atoms' charges, and gives any maximum of the density on a bond between two like atoms of a non-metal or metalloid to those atoms.", "The values leave out spin–orbit coupling.", "The remaining notes are on the crystal's structure and ground state.", "Without spin–orbit coupling, the gap in r²SCAN+rVV10 of a halide of Tl or Pb is typically about 10% too narrow.", "With spin–orbit coupling a gap in r²SCAN+rVV10 is usually too narrow, so it needn't be nearer the real one than the gap without."], "structure": {"cell": {"a": 4.581, "b": 15.199, "c": 9.929}, "sites": [["Pb", "8f", 0, 0.1462, 0.0282], ["H", "4c", 0, 0.9973, 0.25], ["F", "4c", 0, 0.1809, 0.25], ["F", "8f", 0, 0.0025, 0.6362], ["F", "8f", 0, 0.3041, 0.5262]], "relaxed_in": "r²SCAN+rVV10", "starting_structure": "a calculated one from the Alexandria database"}, "values": {"mean_charges_e": {"Pb": 1.61, "H": 0.74, "F": -0.79}, "mean_basin_volumes_Å3": {"Pb": 24.1, "H": 0.9, "F": 17.4}}, "ground_state": {"method": "r²SCAN+rVV10", "program": "our DFT code", "energy_above_hull_meV_per_atom": 134, "magnetic_order": "none"}, "notes_on_the_results": {"notes": ["The basins leave out 21% of the cell, where the density is under 0.001 electrons per bohr³."]}, "run_times": {"this_property": ["Our DFT code, r²SCAN+rVV10 single point with Bader charges (16 atoms, 120 k-points): 12 s on 16 vCPUs (Intel Xeon)."]}}